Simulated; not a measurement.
{"defect": "Ti in place of Hf", "place": "2.6 Å from the electrode's outer plane at interface 1", "stack": "monoclinic HfO₂(010) between Mo(110) electrodes", "series": ["Ti in place of the oxide's cation, in a stack of monoclinic HfO₂(010) between Mo(110) electrodes, by its depth", "Impurities in place of the oxide's cation at interface 1, in a stack of monoclinic HfO₂(010) between Mo(110) electrodes, by the element", "Ti in place of the oxide's cation at the interface, for monoclinic HfO₂ between electrodes, by the electrode"], "model": "The clean cell has 243 atoms and an area of 107 Å², with sides of 10.6 and 10.2 Å. It repeats the electrode and the oxide with no vacuum, so it's a shorted capacitor with two interfaces, whose outer planes of metal are 21.0 Å apart. The electrode is 5 atomic planes of bcc Mo(110). It's strained by +2.5% and −1.0% in the plane, to fit the oxide, which has r²SCAN's lattice. The oxide has its exact formula, with no further oxygen for the electrode. From interface 1 to 2, its planes of 8 cations have 8, 16, 16, 16, 16, 16, 16 and 8 O atoms before, between and after them. The learned potential PET-MAD annealed its faces from 2200 K, with springs that kept the electrode whole and the layers from mixing. r²SCAN took the lowest of 3 such stacks, tried 14 local disturbances on it (none of the last round lowered it by over 0.06 eV), and relaxed its atoms and period. It is one model, and a real interface has many structures.", "method": "Plane-wave PAW DFT, with waves that fade out about a cutoff of 510 eV and end at 561, a shifted 2×2×1 k-mesh and 0.2 eV of Gaussian smearing, extrapolated to none. The meta-GGA r²SCAN relaxed all the atoms. The screened hybrid HSE06, the meta-GGA LAK and the GGA PBEsol are single points on its structures. Each functional's last run had a search for lower electronic states, and a free spin unless a note says otherwise. A hybrid gives the oxide the widest gap of these, and is the least suited to the metal. The learned potential PET-MAD relaxed 14 starts at this site. r²SCAN relaxed 3 of the resulting forms. Before r²SCAN's lowest form was chosen, another learned potential relaxed 64 distortions of the best so far, and r²SCAN relaxed 3 of the new forms that it gave. The lattice is the clean stack's. Every formation energy includes r²SCAN's step to a 4×4×1 mesh, which is −0.01 eV. The oxide's band edges are its bulk's in the same functional, lined up by the potential at its inner atoms. The cell is neutral, so any charge on the defect comes from the electrodes, whose Fermi level sets it. Every value is for this cell's 9.4 × 10¹³ defects per cm², with no correction to a lone defect. Inside the oxide that density favours smaller charges, lowers a positive defect's levels and raises a negative one's. No value has vibrations or temperature.", "known_errors": "Against 10 measured barriers for electrons, in stacks with stoichiometric interfaces, HSE06 was 1.34 eV off on average (42% of their size), mostly too low. That failed our check, as it did no better between like cases than predicting no change. Against 8 measured barriers for electrons, in stacks with oxidised interfaces, HSE06 was 0.80 eV off on average (25% of their size), mostly too low. That failed our check, as it did no better between like cases than predicting no change. A defect's shift of the barrier had the measured sign in 9 of 9 cases in HSE06, as a median over sites, though 7 of those medians were under 0.1 eV. No formation energy or size of a shift was checked. Where this model's barriers differ from a real gate's, a defect inside the oxide can take another charge there, and its energy differs by about its charge times that. In r²SCAN, doubling the cell's area (at one k-point) lowered the formation energies of charged defects inside the oxide by 0.07 to 0.21 eV in HfO₂ (four cases, averaging 3.5% of their mean size) and by 0.4 to 0.5 eV in SiO₂ (three, 23%). It moved two in amorphous Al₂O₃ by −0.1 and +0.7 eV, the second of which had rebuilt the small cell's glass, and two at an interface by up to 0.06 eV. A harder search, from other random starts, agreed within 0.02 eV in 22 of 23 sampled cases, and lowered one O vacancy in a glass by 1.4 eV (23%). Both used only PET-MAD. Further starts from another learned potential lowered 5 of 50 cases by over 0.1 eV, by a median of 0.4 eV (19%) and up to 4.8, and the method says whether this case had those. No search annealed, so a lower form can still be missed, above all in a glass.", "conventions": "A formation energy exchanges atoms with hcp Ti and hcp Hf. A solid element has its r²SCAN structure and no spin, and a hybrid's energy for a metal is a doubtful zero. Edges and peaks count from the Fermi level, and the near atoms' places from the defect, with z rising through the oxide from interface 1 to 2. The barrier runs from the Fermi level to the oxide's conduction edge. The bands' shift fades towards a far electrode because the two are shorted. The barrier's shift follows that of the bands back to the nearer interface, and a positive one raises the electrode's effective work function. A peak is one in the density of Kohn–Sham states on the oxide's atoms near the defect, between −5 and +2.8 eV, and isn't a charge transition level. An orbital of both spins that lay wholly on those atoms would count as two states.", "the_site_in_the_clean_stack_in_r²SCAN": [{"atom": "Hf84", "bonds_angstrom": ["O 2.03", "O 2.07", "O 2.10", "O 2.11", "O 2.20", "Mo 3.41"], "bader_charge": 2.4}], "formation_energy_eV": {"HSE06": 0.82, "LAK": 0.69, "r²SCAN": 0.85, "PBEsol": 0.82}, "electron_barrier_of_the_clean_interface_eV": {"HSE06": 1.49, "LAK": 1.26, "r²SCAN": 1.12, "PBEsol": 0.87}, "shift_of_that_barrier_eV": {"HSE06": 0.08, "LAK": 0.08, "r²SCAN": 0.08, "PBEsol": 0.07}, "agreement_of_the_functionals": {"formation_energy": "the same sign in all, with a spread of 0.16 eV, or 20% of its mean size", "shift_of_the_barrier": "the same sign in all, with a spread of 0.01 eV, or 13% of its mean size"}, "relaxed_structure": {"r²SCAN": {"bonds_angstrom": {"Ti244": {"O92": 1.95, "O80": 1.95, "O79": 2.02, "O100": 2.06, "O97": 2.19, "Mo65": 3.45}}, "largest_move_of_a_host_atom_angstrom": {"within 5 Å": 0.13, "beyond": 0.06}, "near_atoms_angstrom": {"Ti244": [0.0, 0.0, 0.0], "O92": [0.32, -1.72, 0.86], "O80": [-1.6, -0.99, -0.53], "O79": [1.48, 0.94, -1.0], "O100": [-1.23, 0.94, 1.36], "O97": [1.37, 0.92, 1.44], "Mo61": [1.11, -0.28, -2.67], "Mo64": [-1.4, -0.83, -2.51], "Hf88": [-1.41, -2.83, 0.28], "Hf110": [0.16, 2.32, 2.46], "Mo65": [-1.31, 1.83, -2.62], "O104": [-2.33, -1.74, 1.86], "Hf91": [2.65, 2.2, 0.31], "Hf90": [-2.54, 2.38, 0.19], "O94": [-0.8, 3.34, 0.9], "Mo62": [1.21, 2.5, -2.52], "Hf112": [-2.45, 0.04, 2.86]}}}, "other_minima_without_the_electronic_search": {"r²SCAN": [{"eV_higher": 0.11, "bonded_to": "five O"}, {"eV_higher": 0.75, "bonded_to": "five O and one Mo"}]}, "electrons": {"HSE06": {"oxide_edges_nearest_the_defect_in_the_clean_stack_eV": {"valence": -4.2, "conduction": 1.49}, "those_edges_as_the_layer_of_defects_shifts_them_eV": {"valence": -4.16, "conduction": 1.52}, "peaks_that_it_adds_in_that_gap": [{"eV": 1.43, "state": "empty", "states_on_the_near_atoms": 2.9, "mostly_on": ["Ti244"]}], "bader_electrons_gained_by_the_electrode": -0.18, "bader_charges": {"Ti244": 2.05, "O92": -1.32, "O80": -1.27, "O79": -1.32, "O100": -1.4, "O97": -1.37, "Mo65": -0.33}, "their_changes_from_the_clean_stack": {"O92": 0.04, "O80": 0.04, "O79": 0.03, "O100": 0.02, "O97": 0.02, "Mo65": 0.04}, "spin_on_the_near_atoms_muB": 0.0, "shift_of_the_oxide's_bands_eV_by_distance_from_that_interface": {"5 Å": 0.04, "8 Å": 0.05, "11 Å": 0.04, "14 Å": 0.03, "17 Å": 0.01}}, "LAK": {"oxide_edges_nearest_the_defect_in_the_clean_stack_eV": {"valence": -3.54, "conduction": 1.26}, "those_edges_as_the_layer_of_defects_shifts_them_eV": {"valence": -3.5, "conduction": 1.3}, "peaks_that_it_adds_in_that_gap": [{"eV": 0.93, "state": "empty", "states_on_the_near_atoms": 3.0, "mostly_on": ["Ti244"]}], "bader_electrons_gained_by_the_electrode": -0.19, "bader_charges": {"Ti244": 2.03, "O92": -1.33, "O80": -1.26, "O79": -1.32, "O100": -1.39, "O97": -1.37, "Mo65": -0.35}, "their_changes_from_the_clean_stack": {"O92": 0.04, "O80": 0.05, "O79": 0.03, "O100": 0.02, "O97": 0.02, "Mo65": 0.04}, "spin_on_the_near_atoms_muB": 0.0, "shift_of_the_oxide's_bands_eV_by_distance_from_that_interface": {"5 Å": 0.04, "8 Å": 0.05, "11 Å": 0.04, "14 Å": 0.03, "17 Å": 0.01}}, "r²SCAN": {"oxide_edges_nearest_the_defect_in_the_clean_stack_eV": {"valence": -3.47, "conduction": 1.12}, "those_edges_as_the_layer_of_defects_shifts_them_eV": {"valence": -3.43, "conduction": 1.15}, "peaks_that_it_adds_in_that_gap": [{"eV": 0.9, "state": "empty", "states_on_the_near_atoms": 3.0, "mostly_on": ["Ti244"]}], "bader_electrons_gained_by_the_electrode": -0.17, "bader_charges": {"Ti244": 1.99, "O92": -1.3, "O80": -1.24, "O79": -1.29, "O100": -1.37, "O97": -1.35, "Mo65": -0.32}, "their_changes_from_the_clean_stack": {"O92": 0.04, "O80": 0.05, "O79": 0.03, "O100": 0.02, "O97": 0.03, "Mo65": 0.03}, "spin_on_the_near_atoms_muB": 0.0, "shift_of_the_oxide's_bands_eV_by_distance_from_that_interface": {"5 Å": 0.04, "8 Å": 0.05, "11 Å": 0.04, "14 Å": 0.03, "17 Å": 0.01}}, "PBEsol": {"oxide_edges_nearest_the_defect_in_the_clean_stack_eV": {"valence": -3.1, "conduction": 0.87}, "those_edges_as_the_layer_of_defects_shifts_them_eV": {"valence": -3.07, "conduction": 0.9}, "peaks_that_it_adds_in_that_gap": [{"eV": 0.73, "state": "empty", "states_on_the_near_atoms": 3.1, "mostly_on": ["Ti244"]}], "bader_electrons_gained_by_the_electrode": -0.16, "bader_charges": {"Ti244": 1.9, "O92": -1.24, "O80": -1.18, "O79": -1.23, "O100": -1.31, "O97": -1.29, "Mo65": -0.29}, "their_changes_from_the_clean_stack": {"O92": 0.04, "O80": 0.05, "O79": 0.03, "O100": 0.02, "O97": 0.03, "Mo65": 0.03}, "spin_on_the_near_atoms_muB": 0.0, "shift_of_the_oxide's_bands_eV_by_distance_from_that_interface": {"5 Å": 0.03, "8 Å": 0.04, "11 Å": 0.03, "14 Å": 0.02, "17 Å": 0.01}}}, "run_times": ["search of the defect's forms with the learned potential PET-MAD (243 atoms): 149 s on 16 vCPUs (AMD EPYC).", "relaxation with r²SCAN, 7 runs (243 atoms): 127 to 1,057 s each on 16 vCPUs (AMD EPYC, AMD EPYC 9755, Intel Xeon, Intel Xeon 6975P-C).", "single point with r²SCAN, 4 runs (243 atoms): 264 to 1,098 s each on 32 vCPUs (AMD EPYC, Intel Xeon).", "relaxations with a learned potential, and not DFT (243 atoms): 7 s on one shared H100.", "single point with HSE06 (243 atoms): 222 s on one H200.", "run in the DFT code that needed a larger machine (243 atoms): 1,723 s on 60 vCPUs (AMD EPYC).", "single point with HSE06 (243 atoms): 258 s on one H100.", "single point with LAK, 2 runs (243 atoms): 887 to 2,127 s each on 32 vCPUs (AMD EPYC, AMD EPYC 9755).", "single point with PBEsol, 2 runs (243 atoms): 430 to 1,181 s each on 32 vCPUs (AMD EPYC, AMD EPYC 9755)."]}